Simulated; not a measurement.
{"formula": "La3ZnAlS7", "space_group": "P6_3", "property": "point defect", "of": {"defect": "Li on Zn's site"}, "method": {"name": "r²SCAN supercell at one k-point, searched from several starting structures in PBEsol, corrected for its size, and set against HSE06's band edges", "program": "VASP 6.6.1, with our DFT code for the band edges and the permittivity, and pydefect 0.10.1 for the correction", "known_error": "Twenty-four acceptors' levels were 0.26 eV from measured ones on average, and mostly too deep; formation energies were 0.5 eV off for Schottky and Frenkel pairs, nearly all in halides, and a like calculation of neutral oxygen vacancies was 0.8 eV off."}, "notes": ["Charges from +1 to −1 were calculated, in a supercell of 48 atoms whose images lie 10.3 Å apart. There, at one mean-value k-point, away from Γ, VASP relaxed ten defect structures with PBEsol, and then, with r²SCAN, the best at each charge that the defect held. A relaxation stops, often at its first step in the second functional, once it is predicted to gain under 4 meV more in the first or 8 meV in the second, and that gain is counted. One that runs out of steps may have up to 50 meV left. The size correction (after Kumagai and Oba) uses a static permittivity of 14.9 to 16.4 by axis.", "This Li has no valence electron left to give once the defect's charge is −1, so at +1 the further holes are on the host's atoms. Only the nearest neighbours are listed, so longer bonds may be left out. HSE06 often makes so wide a gap too narrow, by a few tenths of an eV or, in the widest, by over 2 eV, so levels may lie further from one edge or both than is given, and one just inside the true gap may be missed. The edges' error also passes into the formation energies of charged states, and of those with a shallow or localised carrier.", "The remaining notes are on the crystal's structure and ground state.", "The gap in r²SCAN is typically 20 to 30% too narrow, by our tests."], "caution": "Some of these results are doubtful; see the notes after them.", "structure": {"cell": {"a": 10.277, "c": 6.118}, "sites": [["La", "6c", 0.1377, 0.3752, 0], ["Zn", "2a", 0, 0, 0.0635], ["Al", "2b", "1/3", "2/3", 0.4189], ["S", "2b", "1/3", "2/3", 0.7827], ["S", "6c", 0.0927, 0.2486, 0.5334], ["S", "6c", 0.1037, 0.5831, 0.2723]], "relaxed_in": "r²SCAN", "starting_structure": "a calculated one from the Materials Project"}, "values": {"host_band_gap_eV": 3.31, "stable_charges": [1, -1], "further_charges_may_be_stable": true, "transition_levels": [{"charges": "+1/-1", "above_valence_band_eV": 0.41, "below_conduction_band_eV": 2.9}], "formation_energy_with_fermi_level_at_valence_band_top_eV": {"+1": 0.78, "-1": 1.61}, "formation_energy_with_fermi_level_in_mid_gap_eV": -0.05, "growth_for_these_energies": {"favours_the_defect": "most", "chemical_potentials_from_elements_at_0_K_eV": {"Li": -2.28, "Zn": -1.64}, "in_equilibrium_with": ["the phases into which the crystal would decompose, in its place", "solid La₂S₃ from the Materials Project", "solid ZnS from the Materials Project", "solid La₉Al₅S₂₁ from the Materials Project", "solid La₁₀S₁₉ from the Materials Project", "solid LiAlS₂ from the Materials Project"]}}, "ground_state": {"method": "r²SCAN", "program": "our DFT code", "energy_above_hull_meV_per_atom": 7, "magnetic_order": "none"}, "notes_on_the_results": {"notes": ["Aligned by the mean electrostatic potential, HSE06's valence-band top lies 0.37 eV below r²SCAN's, and its conduction-band bottom 0.20 eV above r²SCAN's, whose gap is 2.73 eV with the supercell's settings. Unless it is said below, a deep level stays put while those edges move, so its depth changes by that edge's shift.", "The level (+1/−1) takes more than one electron at once, but there the charge 0 lies 0.06 eV higher with its hole self-trapped (and its self-interaction taken out), so near that a negative U isn't shown.", "At a charge of −1, it has 3 S at 2.34 to 2.37 Å and 1 Zn at 2.79 Å, where Zn had 3 S at 2.24 Å, and lies 0.6 Å off the site. At a charge of +1, it has 5 S at 2.35 to 2.56 Å and 1 Zn at 2.53 Å, where Zn had 3 S at 2.24 Å, and lies 1.4 Å off the site, and 2 S atoms have moved 0.8 to 1.0 Å towards the defect's site, and two S have formed a bond of 2.13 Å.", "These energies put the crystal 7 meV per atom above its competing phases of other formulas, which is within the functional's error, so it is taken as level with them, which narrows the chemical potentials' range or fixes them.", "The following capture's numbers are only for information, and aren't settled, since one of its two states is never stable. At a charge of 0 the defect can capture an electron from the conduction-band bottom, which frees 2.96 eV. The atoms then move, by 3.9 amu^½ Å in mass-weighted distance, and give 0.71 eV to phonons, so the emission peaks at 2.25 eV. Of that relaxation, 0.18 eV is the correction for the cell's size, mostly for the ions' polarisation beyond it. The motion and its forces are only those within the cell. By the forces that set off that motion, the phonons' mean energy is 29 meV, and so the Huang–Rhys factor is 24. That makes the band 0.34 eV wide at half its height in the cold, and 0.47 eV at 300 K. The two states' parabolas cross 1.8 eV up, which is the classical barrier to capture without light. Any error in HSE06's gap passes into these energies. This capture is at the level (0/−1), 0.35 eV above the valence-band top and 2.96 eV below the conduction-band bottom. That isn't among the levels above, since the state at a charge of 0 misses being stable by 0.06 eV where it comes nearest. In that state the hole traps itself. It is shared by two S, which close from 3.49 to 3.08 Å and hold 39% and 29% of its orbital.", "Much of the conduction-band bottom lies on La, whose 4f levels r²SCAN misplaces, so the defect's levels are less sure than usual.", "With the Fermi level at the valence-band top, the formation energy is 1.26 eV at a charge of 0. By these runs that charge is never stable.", "With the Fermi level less than 1.70 eV below the conduction-band bottom its energy is below zero, so it would form until it had pushed the Fermi level back.", "The remaining notes are on the crystal's structure and ground state.", "The crystal's relaxation moved far from the starting structure."]}, "run_times": {"this_property": ["Our DFT code, r²SCAN single point (24 atoms, 36 k-points): 20 s on 4 vCPUs (AMD EPYC).", "Our DFT code, HSE06 single point with band energies (24 atoms, 36 k-points, bands at 4 k-points): 4.5 min on 32 vCPUs (AMD EPYC).", "Our DFT code, r²SCAN single point with band energies (24 atoms, 45 k-points, bands at 4 k-points): 27 s on 4 vCPUs (AMD EPYC).", "Our DFT code, r²SCAN DFPT Γ-point phonons, permittivity and Born charges with their ground state (24 atoms, 45 k-points, further k-points of its own for the field's response): 2.3 min on 16 vCPUs (AMD EPYC).", "pydefect, finite-size charge corrections, 15 runs: 2 to 4 s each on 4 vCPUs (AMD EPYC), summing to 45 s.", "Its runs, timed or not, include those on the perfect crystal, and any on an element, but not those behind its hull of competing phases."]}}